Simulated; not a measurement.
{"formula": "Ni2CoMn3(PO4)6", "space_group": "P1", "property": "band gap", "method": {"name": "HSE06, without phonons or spin–orbit coupling", "program": "dft", "known_error": "In our tests on 44 magnetic insulators of 3d metals, HSE06 missed the measured gap, mostly an edge of absorption, by 0.7 eV on average, and was usually too wide."}, "notes": ["The least direct gap is taken within one spin.", "HSE06's band edges were sought on its k-mesh, at points where the ground state's bands lie at or near their edges, and where its own levels pointed to a narrower gap. So a place that symmetry doesn't fix is usually taken from those bands, and is only rough.", "Coordinates of k are in the reciprocal axes of the conventional cell.", "The remaining notes are on the crystal's structure and ground state.", "r²SCAN+U can choose the wrong magnetic order, or give one to a crystal that really has none.", "With a U, an order of the d orbitals can distort a crystal far more than it really does."], "caution": "The crystal's structure or ground state is in some doubt; see the notes after the results.", "values": {"band_gap_eV": 2.08, "gap_type": "indirect", "valence_top_at": "zone-boundary point k = (0.5, 0.5, 0.5)", "conduction_bottom_at": "zone-boundary point k = (0, 0.5, 0.5)", "least_direct_gap_eV": 2.14, "least_direct_gap_at": "near k = (0, 0.33, 0.33)", "sizes_of_the_largest_moments_within_atomic_spheres_μB": {"Mn": 3.27, "Co": 3.12, "Ni": 1.76, "O": 0.1}}, "structure": {"cell": {"a": 8.248, "b": 8.295, "c": 8.396, "alpha": 60.53, "beta": 61.13, "gamma": 61.46}, "sites": [["Ni", "1a", 0, 0, 0], ["Ni", "1a", 0.4972, 0.4987, 0.5013], ["Co", "1a", 0.3549, 0.3556, 0.3614], ["Mn", "1a", 0.1351, 0.1434, 0.1457], ["Mn", "1a", 0.6388, 0.6434, 0.6418], ["Mn", "1a", 0.8564, 0.8579, 0.8614], ["P", "1a", 0.0392, 0.7524, 0.4655], ["P", "1a", 0.2487, 0.5429, 0.9585], ["P", "1a", 0.4591, 0.037, 0.7494], ["P", "1a", 0.5432, 0.9554, 0.2499], ["P", "1a", 0.7459, 0.4609, 0.0402], ["P", "1a", 0.9498, 0.2523, 0.5506], ["O", "1a", 0.0463, 0.9198, 0.2663], ["O", "1a", 0.0835, 0.7445, 0.9386], ["O", "1a", 0.1127, 0.3133, 0.5181], ["O", "1a", 0.1899, 0.379, 0.991], ["O", "1a", 0.2387, 0.5942, 0.4495], ["O", "1a", 0.2603, 0.0426, 0.9065], ["O", "1a", 0.308, 0.5128, 0.1166], ["O", "1a", 0.3823, 0.9846, 0.1919], ["O", "1a", 0.4096, 0.5656, 0.7554], ["O", "1a", 0.4504, 0.2386, 0.5897], ["O", "1a", 0.507, 0.8826, 0.6703], ["O", "1a", 0.5142, 0.1156, 0.3067], ["O", "1a", 0.5631, 0.7515, 0.4158], ["O", "1a", 0.5862, 0.4483, 0.2389], ["O", "1a", 0.6175, 0.9915, 0.8251], ["O", "1a", 0.6736, 0.5088, 0.881], ["O", "1a", 0.7465, 0.934, 0.0865], ["O", "1a", 0.747, 0.4147, 0.5741], ["O", "1a", 0.8219, 0.6175, 0.9994], ["O", "1a", 0.8807, 0.68, 0.5035], ["O", "1a", 0.9071, 0.2617, 0.0492], ["O", "1a", 0.9344, 0.0852, 0.7518], ["O", "1a", 0.9766, 0.1964, 0.3937], ["O", "1a", 0.9955, 0.8205, 0.625]], "relaxed_in": "r²SCAN+U (U = 2.4 eV on Ni, 2.3 eV on Co and 1.7 eV on Mn)", "starting_structure": "a calculated one from the Materials Project"}, "ground_state": {"method": "r²SCAN+U", "program": "dft", "energy_above_hull_meV_per_atom": 40, "band_gap_eV": 0.74, "magnetic_order": "ferrimagnetic", "kind_of_order_is_decided_in_this_method": false}, "notes_on_the_results": {"notes": ["Both edges belong to the spin of the positive moments.", "The remaining notes are on the crystal's structure and ground state.", "The crystal's relaxation began in space group R3 with 36 atoms in the primitive cell, and didn't keep that symmetry."]}, "run_times": {"this_property": ["HSE06 single point with band energies (36 atoms, 3×3×3 k-mesh, bands at 10 k-points, spin-polarised): 4.4 min on 16 vCPUs (AMD EPYC)."]}}